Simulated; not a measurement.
{"formula": "La6Rh2C", "space_group": "P2_1/c", "property": "electric field gradients and quadrupole couplings", "method": {"name": "r²SCAN", "program": "dft", "known_error": "In our tests on 74 crystals, 83 quadrupole couplings of various elements lay typically 10% from the measured ones, and within 25% four times in five, though small ones can be far off."}, "notes": ["The gradients are for atoms at rest. Vzz is the tensor's principal value of largest size. A coupling is the size of eQVzz/h, for the isotope's tabulated quadrupole moment Q (Stone, IAEA, INDC(NDS)-0833, 2021). A site's number counts its element's sites in the structure's order."], "caution": "Some of these results are doubtful; see the notes after them.", "structure": {"cell": {"a": 6.894, "b": 7.321, "c": 12.198, "beta": 124.22}, "sites": [["La", "4e", 0.1195, 0.0631, 0.2396], ["La", "4e", 0.2333, 0.6882, 0.0637], ["La", "4e", 0.3789, 0.1677, 0.0632], ["Rh", "4e", 0.2945, 0.0975, 0.7534], ["C", "2a", 0, 0, 0]], "relaxed_in": "r²SCAN", "starting_structure": "a calculated one from the Alexandria database"}, "values": {"sites": {"La1": {"Vzz_1e21_V_per_m2": -14.6, "asymmetry": 0.48, "Vzz_axis": "at 17° to its shortest bond (to C)", "isotope": "139La", "quadrupole_coupling_size_MHz": 73.0, "highest_NQR_line_MHz": 15.3}, "La2": {"Vzz_1e21_V_per_m2": -14.7, "asymmetry": 0.91, "Vzz_axis": "towards a neighbouring C", "isotope": "139La", "quadrupole_coupling_size_MHz": 73.3, "highest_NQR_line_MHz": 14.3}, "La3": {"Vzz_1e21_V_per_m2": -15.7, "asymmetry": 0.86, "Vzz_axis": "towards a neighbouring C", "isotope": "139La", "quadrupole_coupling_size_MHz": 78.4, "highest_NQR_line_MHz": 15.5}, "Rh": {"Vzz_1e21_V_per_m2": 14.3, "asymmetry": 0.23}, "C": {"Vzz_1e21_V_per_m2": -0.26, "asymmetry": 0.49}}}, "ground_state": {"method": "r²SCAN", "program": "dft", "energy_above_hull_meV_per_atom": 39, "magnetic_order": "none"}, "notes_on_the_results": {"notes": ["At Rh and C, a coarser mesh of k-points may change the gradient by up to a quarter, or by 0.04 × 10²¹ V/m² where it is small.", "Where the asymmetry is near 1, Vzz's sign and axis say little."]}, "run_times": {"this_property": ["r²SCAN single point with electric field gradients, 2 runs (18 atoms): 16 s (200 k-points) and 90 s (378 k-points) on 16 vCPUs."]}}